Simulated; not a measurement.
{"formula": "WMo2Al8", "space_group": "C2/m", "property": "plasma frequency and Fermi velocity", "method": {"name": "r²SCAN", "program": "The DFT code and BoltzTraP2 26.3.1", "known_error": "In our tests on 28 metals, its plasma frequencies missed the measured ones by 13% in the median and were mostly too high, most of all in the magnets Fe and FeSn, at 1.7 and 2.6 times the measured."}, "notes": ["BoltzTraP2 interpolated the bands from 2717 irreducible k-points. The sums over the Fermi surface are at 300 K, without spin–orbit coupling. The plasma frequency is Drude's, unscreened. All electrons are taken to have one mean free path λ, which isn't calculated. Correlations that make electrons heavier are left out."], "caution": "Some of these results are doubtful; see the notes after them.", "values": {"plasma_frequency_eV": 0.72, "rms_fermi_velocity_1e5_m_per_s": 2.49, "resistivity_times_mean_free_path_1e-16_ohm_m2": 277, "lowest_plasma_frequency_eV": 0.54, "highest_plasma_frequency_eV": 0.84, "resistivity_times_mean_free_path_along_best_axis_1e-16_ohm_m2": 229, "resistivity_times_mean_free_path_along_worst_axis_1e-16_ohm_m2": 410}, "structure": {"cell": {"a": 9.154, "b": 3.639, "c": 10.026, "beta": 100.98}, "sites": [["W", "2a", 0, 0, 0], ["Mo", "4i", 0.0953, 0, 0.6592], ["Al", "4i", 0.1859, 0, 0.2768], ["Al", "4i", 0.2726, 0, 0.9103], ["Al", "4i", 0.3679, 0, 0.5419], ["Al", "4i", 0.4609, 0, 0.1807]], "relaxed_in": "r²SCAN", "starting_structure": "a calculated one from the Open Quantum Materials Database"}, "ground_state": {"method": "r²SCAN", "program": "dft", "energy_above_hull_meV_per_atom": 1, "magnetic_order": "none"}, "notes_on_the_results": {"notes": ["The plasma frequency is 0.84 eV along [101], 0.74 at 6° from [10−1] and 0.54 along b, with a root mean square of 0.72. On their own k-mesh, these sums have 0.047 states per eV and atom at the Fermi level.", "The resistivity times λ is 229 × 10⁻¹⁶ Ω m² at 18° from the normal to the bc plane, 249 at 18° from c and 410 along b, with a harmonic mean of 277.", "In this method it has few carriers, whose number rests on a slight overlap of the bands, so these figures are only rough.", "The remaining notes are on the crystal's structure and ground state.", "The ground state's bands, in r²SCAN, touch or overlap only slightly, and that functional can close a real gap."]}, "run_times": {"this_property": ["r²SCAN single point with band energies, 8 runs (11 atoms, 300 k-points): from 13 s (bands at 320 k-points) to 21 s (bands at 1,359 k-points) on 16 vCPUs (AMD EPYC), summing to 2.3 min.", "BoltzTraP2, band interpolation and Boltzmann transport, 4 runs (11 atoms, 4 bands): from 2 s (148 irreducible k-points) to 30 s (2,717 irreducible k-points) on 4 vCPUs (Intel Xeon), summing to 39 s.", "Together these used 39 vCPU-minutes."]}}